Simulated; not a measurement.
{"formula": "MgZr2Zn2", "space_group": "Cmmm", "property": "orbital make-up of the electronic states", "method": {"name": "r²SCAN, with Löwdin's projections of the states", "program": "our DFT code", "known_error": "In our tests on 61 crystals, our DFT code and VASP agreed within 0.05 eV on a centre and 1 point on a share nine times in ten, but another choice of orbitals often changes a share by 10 to 60% of itself, and typically moves a centre by 0.1 eV, or by 0.3 for an early metal's d and 0.7 for a metal's p."}, "notes": ["Our DFT code projects the states on free atoms' orbitals, made orthogonal by Löwdin's method, and our own script averages over energy, so counts and shares are approximate.", "A shell's centre is the mean energy of the middle 80% of its filled states, over all its element's atoms, and its marks are the means around their 10% and 90% points. Its count includes its share of the bonds, so a formally empty shell has one too.", "In our tests against measurement (in arXiv:1505.05245 and arXiv:2007.11150), r²SCAN put the d states of Zn and Cd 1.6 to 3.2 eV too high.", "Energies are from the Fermi level, and states are counted down to −17 eV. A shell may have gaps between its marks, so its centre is a mean and needn't be a level. Weight in a distant band can pull a mark far out, and the centre too.", "Densities of states are of both spins, and are converged to about 5%, except beside narrow peaks and in dips. Those at the Fermi level are averaged over about 0.1 eV, so beside a steep edge they take in its tail.", "The rest of the states lies in shells that aren't named, such as most elements' outer s, or in no orbital, as between the atoms. Most metals' empty p shells aren't projected on, so their neighbours' counts and shares take in part of that weight."], "values": {"filled_shells": {"Zr 4d": {"electrons_per_atom": 3.6, "centre_eV": -1.31, "lower_mark_eV": -4.3, "upper_mark_eV": -0.2}, "Zn 3d": {"electrons_per_atom": 9.9, "centre_eV": -7.15, "lower_mark_eV": -7.6, "upper_mark_eV": -6.8}}, "states_at_the_fermi_level_per_eV_per_atom": 0.72, "mean_states_per_eV_per_atom_in_ranges_from_the_fermi_level": {"−1.5 to 0 eV": 0.88, "−0.3 to 0 eV": 1.0, "0 to 0.3 eV": 0.51, "0 to 1.5 eV": 0.54}, "shares_at_the_fermi_level_percent": {"Zr 4d": 76, "Zn 3d": 2, "the rest": 23}, "states_at_the_fermi_level_per_eV_per_atom_of_its_element": {"Zr 4d": 1.36, "Zn 3d": 0.027}}, "structure": {"cell": {"a": 4.209, "b": 13.777, "c": 3.298}, "sites": [["Mg", "2a", 0, 0, 0], ["Zr", "4j", 0, 0.3737, 0.5], ["Zn", "4i", 0, 0.2001, 0]], "relaxed_in": "r²SCAN", "starting_structure": "a calculated one from the Alexandria database"}, "ground_state": {"method": "r²SCAN", "program": "our DFT code", "energy_above_hull_meV_per_atom": 51, "magnetic_order": "none"}, "notes_on_the_results": {"notes": ["Within 1.5 eV of the Fermi level the density of states, per eV and atom and averaged over about 0.1 eV, is highest (1.34) at −0.35 eV. It stays above half of that from −1.38 to +0.03 eV. Within 1.5 eV of the Fermi level it is lowest (0.29) at +0.55 eV."]}, "run_times": {"this_property": ["Our DFT code, r²SCAN single point with density of states (5 atoms, 891 k-points, 5,120-point k-mesh for the density of states): 16 s on 16 vCPUs (AMD EPYC)."]}}